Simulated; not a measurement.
{"formula": "K3CeBr6", "space_group": "P2_1/c", "property": "refractive index and optical absorption", "method": {"name": "r²SCAN+U by independent particles, moved to HSE06's gap, without excitons, local fields, phonons or spin–orbit coupling", "program": "dft", "known_error": "We have no test on magnets, and in our tests on 54 other crystals with direct gaps over 1.2 eV, it missed the refractive index measured below the gap by 3% on average."}, "notes": ["Spin–orbit coupling, which is left out, splits a partly filled f shell, and may change the gap and this spectrum markedly.", "The onsets share the error of HSE06's gap. We have no test on such magnets, and in our tests on 44 magnetic insulators of 3d metals HSE06 missed the measured gap by 0.7 eV on average.", "Coordinates of k are in the reciprocal axes of the conventional cell.", "The remaining notes are on the crystal's structure and ground state.", "In our tests on UO₂, CeO₂ and CeF₃, the gap in r²SCAN+U was about 1 to 3 eV too narrow (against the measured gaps in Chen and Kaltsoyannis, J. Phys. Chem. C 126, 11426, 2022; Lukens et al., Chemical Science, 2023; and Itoh et al., Journal of Luminescence, 2009).", "r²SCAN+U can choose the wrong magnetic order, or give one to a crystal that really has none."], "caution": "Some of these results are doubtful; see the notes after them.", "values": {"refractive_index_at_long_wavelengths": 1.59, "electronic_permittivity": 2.54, "refractive_index_at_589_nm": 1.61, "birefringence_at_long_wavelengths": 0.005, "birefringence_at_589_nm": 0.005, "abbe_number": 51, "onset_of_direct_absorption_at_1_per_μm_eV": 6.3, "onset_above_band_gap_eV": 1.45, "onset_of_direct_absorption_at_10_per_μm_eV": 7.26, "direct_absorption_at_589_nm_per_μm": 0, "efficiency_of_an_ideal_solar_cell_0.5_μm_thick_by_direct_absorption_percent": 0.0}, "structure": {"cell": {"a": 7.799, "b": 8.484, "c": 13.529, "beta": 123.06}, "sites": [["K", "2a", 0, 0, 0], ["K", "4e", 0.2071, 0.0862, 0.7419], ["Ce", "2d", 0.5, 0, 0.5], ["Br", "4e", 0.1354, 0.177, 0.4395], ["Br", "4e", 0.2546, 0.7108, 0.4204], ["Br", "4e", 0.405, 0.0612, 0.2626]], "relaxed_in": "r²SCAN+U (U = 1 eV on Ce)", "starting_structure": "a calculated one from the Alexandria database"}, "ground_state": {"method": "r²SCAN+U", "program": "dft", "energy_above_hull_meV_per_atom": 20, "magnetic_order": "ferromagnetic", "kind_of_order_is_decided_in_this_method": false}, "notes_on_the_results": {"notes": ["Every transition is moved up by 2.70 eV, which makes the least direct gap 4.85 eV, as in HSE06. That is also its band gap.", "The transition across r²SCAN+U's least direct gap, at the zone-boundary point k = (0, 0.5, 0), is forbidden or nearly so: its Kane energy 2|p|²/m is under 0.01 eV. No transition at that point up to 3.0 eV higher has a mean Kane energy of 1 eV.", "Direct absorption that is under 1 per μm, but can still matter in a thick piece, begins at the least direct gap of 4.85 eV.", "The polarisations' onsets lie close together: their spread, from where one reaches 1 per μm to where all do, is 0.03 eV.", "Up to 12 eV, the mean ε₂, smoothed by 0.1 eV, has peaks of 0.35 at 6.5 eV, 0.60 at 7.4 eV, 4.0 at 8.5 eV and 4.4 at 10.6 eV.", "The shift exceeds the gap that it corrects, so the strength of the absorption near the edge is uncertain. Where that absorption is strong, the index is uncertain too, even at long wavelengths. In a magnet one shift for all transitions is crude, and those within an ion's own shell, which colour many such crystals, are missing. r²SCAN+U misplaces the f levels of Ce, so the transitions from or to them are unreliable.", "The remaining notes are on the crystal's structure and ground state.", "The magnetic order is undecided, since the lowest states are too close to rank with confidence. The spins lie 7.8 Å or more apart and hardly couple, so they would be paramagnetic at all but the lowest temperatures."]}, "run_times": {"this_property": ["HSE06 single point with band energies (20 atoms, 12 k-points, bands at 7 k-points, spin-polarised): 12 min on 32 vCPUs (Intel Xeon).", "r²SCAN+U single point with independent-particle optics, 2 runs (20 atoms, 60 k-points, spin-polarised): 3.5 min (1 k-point for the optics, 66 empty bands) and 56 min (150 empty bands, k·p interpolation between the k-points) on 16 vCPUs (Intel Xeon).", "Together these used 23 vCPU-hours."]}}